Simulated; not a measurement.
{"formula": "HgCdPCl2", "space_group": "C2/m", "property": "refractive index and optical absorption", "method": {"name": "r²SCAN+rVV10 by independent particles, moved to HSE06's gap, without excitons, local fields, phonons or spin–orbit coupling", "program": "dft", "known_error": "In our tests on 54 crystals with direct gaps over 1.2 eV, it missed the refractive index measured below the gap by 3% on average, while Abbe numbers were about a quarter too high, and absorption near the edge was often only half the measured."}, "notes": ["Local fields, which are strong in a molecule or a molecular ion, would lower the index most along its bonds, and can halve the birefringence. If p, d or f levels of Hg form a band edge, spin–orbit coupling mixes them, which can brighten a weak or forbidden transition, though not one that parity forbids, and can shrink the spread between polarisations.", "The onsets share the error of HSE06's gap. In our tests on 150 semiconductors to which it gave 1 to 4 eV, HSE06 missed the measured gap by 0.3 eV on average, and was up to about 1 eV too narrow in ionic ones.", "Coordinates of k are in the reciprocal axes of the conventional cell.", "The remaining notes are on the crystal's structure and ground state.", "The gap in r²SCAN+rVV10 is typically 20 to 30% too narrow, by our tests."], "structure": {"cell": {"a": 8.51, "b": 7.837, "c": 7.825, "beta": 115.85}, "sites": [["Hg", "4e", 0.25, 0.25, 0], ["Cd", "4i", 0.2014, 0, 0.4384], ["P", "4i", 0.1401, 0, 0.0926], ["Cl", "4h", 0, 0.2279, 0.5], ["Cl", "4i", 0.3974, 0, 0.7777]], "relaxed_in": "r²SCAN+rVV10", "starting_structure": "a calculated one, made by putting other elements into a structure from the Materials Project or the Crystallography Open Database and relaxing it with the learned potential PET-OMat"}, "values": {"refractive_index_at_long_wavelengths": 2.35, "electronic_permittivity": 5.52, "refractive_index_at_589_nm": 2.48, "refractive_index_at_589_nm_by_polarisation": {"at 47° from c": 2.35, "at 21° from a": 2.51, "along b": 2.58}, "birefringence_at_long_wavelengths": 0.169, "birefringence_at_589_nm": 0.224, "abbe_number": 13, "onset_of_direct_absorption_at_1_per_μm_eV": 3.49, "onset_above_band_gap_eV": 0.57, "onset_of_direct_absorption_at_10_per_μm_eV": 3.96, "direct_absorption_at_589_nm_per_μm": 0, "efficiency_of_an_ideal_solar_cell_0.5_μm_thick_by_direct_absorption_percent": 1.0}, "ground_state": {"method": "r²SCAN+rVV10", "program": "dft", "energy_above_hull_meV_per_atom": 19, "magnetic_order": "none"}, "notes_on_the_results": {"notes": ["Every transition is moved up by 0.62 eV, which makes the least direct gap 3.45 eV, as in HSE06. The band gap in HSE06 is 2.92 eV, and without phonons nothing is absorbed between the two.", "The transition across r²SCAN+rVV10's least direct gap, at a point near k = (0.45, 0, 0.02), is weak: its Kane energy 2|p|²/m is 1.00 eV, as a mean over polarisations. The first transition at that point whose mean Kane energy is 1 eV or more lies 0.78 eV higher.", "Some polarisation reaches 1 per μm at 3.45 eV, and at 3.79 eV all of them do, a spread of 0.34 eV. The first polarisation lies at 29° from c and the last at 58° from c, 87° apart.", "Up to 10 eV, the mean ε₂, smoothed by 0.1 eV, has peaks of 8.8 at 4.7 eV and 7.1 at 5.9 eV.", "Sunlight (AM1.5G) offers 2.3 mA/cm² above the band gap of 2.92 eV, of which a film 500 nm thick on a mirror, with no reflection at its front, absorbs 0.4 by direct transitions. With only the radiative loss of a perfect absorber with that gap, a film's efficiency would be 1.0%. With so indirect a gap a real film also absorbs with a phonon's help, as silicon does, and could be far more efficient."]}, "run_times": {"this_property": ["HSE06 single point with band energies (10 atoms, 45 k-points, bands at 6 k-points): 29 s on 16 vCPUs (Intel Xeon).", "r²SCAN+rVV10 single point with independent-particle optics (10 atoms, 72 k-points, 103 bands, k·p interpolation between the k-points): 53 s on 4 vCPUs (Intel Xeon).", "r²SCAN+rVV10 single point with independent-particle optics (10 atoms, 72 k-points, 1 k-point for the optics, 20 empty bands): 23 s on 4 vCPUs (Intel Xeon).", "Together these used 13 vCPU-minutes."]}}